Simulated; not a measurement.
{"material": "amorphous Lu₀.₇Zr₀.₃O₁.₆₅ on monolayer MoSe₂", "family": "amorphous insulators on monolayer channels", "design": {"channel": "MoSe2", "host": "Lu", "guest": "Zr", "share": 0.3, "nitrogen": 0}, "what": "one cell of amorphous Lu₀.₇Zr₀.₃O₁.₆₅", "formula": "Lu26Zr11O61", "method": "Quenched from the melt with the learned potential PET-MAD, which also gave the vibrations, and relaxed with its cell in r²SCAN (our DFT code). The gap with vibrations is from one snapshot, so its difference from the gap at rest is noisy. A gap is at Γ. It passes over one filled level for every 20 anions, and up to as many empty ones that are spread over fewer than ten atoms. The optical permittivity is from r²SCAN in VASP.", "check_against_measurements": {"summary": "This method failed its check, against 20 barriers for holes by photoemission on MoS₂ and WS₂ of one or more layers. A change of insulator was 1.31 eV off (root mean square), where 0.5 was allowed and predicting no change gives 1.28. The values were 1.0 eV off, and the worst, one each of TiO₂ and ZnO, 2.5 eV. Three changes of channel on silica were 0.95 eV off, against 0.57. Six conduction edges by internal photoemission were from 0.4 eV too low to 1.4 eV too high. These figures are from before hydrogen was tethered to the anions in the melt. The channel's gap, which the barrier for electrons subtracts, is unchecked, as are the density, the permittivity and the bonds.", "properties": {}}, "caveats": ["By our own rule, a cell is partly crystallised if its cations' strongest Bragg peak is over half a perfect crystal's. Glassy ones have 0.15 to 0.4 of it, and some lie between.", "The hybrid's gaps of these glasses can miss those of real films by about 2 eV either way. Silica's is 9.9 eV against a measured 8.9 (Afanas'ev and Stesmans, 2000)."], "quench_ps": 14.1, "partly_crystallised": true, "density_g_cm3": 8.219, "optical_permittivity_zz": 3.91, "gap_ev": {"r2scan": 4.22, "hse06": 5.373, "dielectric_dependent_pbe0": 6.181, "dielectric_dependent_pbe0_with_vibrations": 5.687}, "cations": {"Lu": {"anions_around": 6.538, "median_bond_angstrom": 2.246}, "Zr": {"anions_around": 6.091, "median_bond_angstrom": 2.106}}, "largest_force_left_ev_angstrom": 0.322, "structure_from_learned_potential": {"lattice_angstrom": [[10.983, 0.0, 0.0], [0.0, 10.983, 0.0], [0.0, 0.0, 10.983]], "sites_fractional": [["O", 0.8752, 0.9691, 0.8103], ["Lu", 0.8327, 0.1901, 0.4625], ["Lu", 0.7551, 0.803, 0.0573], ["O", 0.3786, 0.0013, 0.1083], ["Lu", 0.502, 0.2718, 0.795], ["Lu", 0.7856, 0.4957, 0.2121], ["O", 0.9481, 0.4654, 0.0931], ["O", 0.6837, 0.2877, 0.5485], ["Zr", 0.3248, 0.3331, 0.5602], ["O", 0.5874, 0.0719, 0.7828], ["O", 0.8991, 0.6011, 0.3418], ["O", 0.1215, 0.9945, 0.0352], ["O", 0.1134, 0.6924, 0.1685], ["O", 0.8838, 0.8598, 0.1955], ["Zr", 0.2416, 0.4094, 0.8994], ["Lu", 0.2558, 0.5667, 0.2405], ["O", 0.7641, 0.7926, 0.6271], ["O", 0.4443, 0.42, 0.6698], ["O", 0.1452, 0.5411, 0.8267], ["Lu", 0.5269, 0.6552, 0.3021], ["O", 0.6612, 0.5277, 0.374], ["Lu", 0.1256, 0.6353, 0.6527], ["O", 0.924, 0.5822, 0.5936], ["O", 0.6918, 0.3054, 0.8185], ["O", 0.4773, 0.6488, 0.823], ["O", 0.9042, 0.2401, 0.7839], ["O", 0.4464, 0.1723, 0.6178], ["O", 0.3986, 0.3477, 0.4028], ["O", 0.6099, 0.8155, 0.9402], ["Lu", 0.0521, 0.6144, 0.9941], ["O", 0.9912, 0.0891, 0.5308], ["Lu", 0.5223, 0.6088, 0.0028], ["O", 0.6741, 0.6434, 0.1334], ["Lu", 0.4928, 0.6004, 0.6407], ["O", 0.9059, 0.7462, 0.9497], ["O", 0.2882, 0.2582, 0.7952], ["O", 0.1341, 0.058, 0.7835], ["Zr", 0.4772, 0.0404, 0.2622], ["Lu", 0.0443, 0.9045, 0.8744], ["O", 0.649, 0.7695, 0.3957], ["Zr", 0.7719, 0.6642, 0.4903], ["Lu", 0.5368, 0.993, 0.9686], ["Lu", 0.2545, 0.121, 0.9561], ["O", 0.0927, 0.1761, 0.2606], ["Lu", 0.5924, 0.3494, 0.3962], ["Zr", 0.0159, 0.7579, 0.3171], ["O", 0.9184, 0.2174, 0.094], ["Lu", 0.841, 0.6855, 0.7673], ["O", 0.7625, 0.0589, 0.6111], ["O", 0.126, 0.4302, 0.2936], ["Lu", 0.1584, 0.0618, 0.413], ["Zr", 0.4472, 0.3245, 0.1009], ["O", 0.5479, 0.2151, 0.2249], ["O", 0.1119, 0.9155, 0.283], ["O", 0.1063, 0.2929, 0.9527], ["O", 0.9386, 0.3296, 0.5468], ["Lu", 0.2482, 0.8469, 0.1276], ["Lu", 0.8595, 0.3544, 0.9465], ["O", 0.6084, 0.0483, 0.4072], ["Zr", 0.7672, 0.1134, 0.8081], ["O", 0.1762, 0.7699, 0.9291], ["O", 0.3452, 0.75, 0.2748], ["Zr", 0.7412, 0.1962, 0.157], ["O", 0.3475, 0.9973, 0.3741], ["Lu", 0.3206, 0.8047, 0.4723], ["O", 0.4635, 0.187, 0.9716], ["Lu", 0.2964, 0.0324, 0.6696], ["Lu", 0.9914, 0.0374, 0.1727], ["O", 0.2169, 0.1818, 0.5559], ["Lu", 0.0606, 0.2136, 0.6731], ["Lu", 0.7949, 0.4035, 0.6719], ["Lu", 0.0263, 0.4755, 0.4524], ["O", 0.433, 0.426, 0.9431], ["O", 0.894, 0.8318, 0.4379], ["O", 0.1739, 0.4427, 0.5818], ["O", 0.7229, 0.0904, 0.9948], ["Lu", 0.7455, 0.9205, 0.3301], ["O", 0.6863, 0.5658, 0.6313], ["O", 0.4484, 0.5031, 0.1812], ["Zr", 0.3444, 0.7732, 0.8488], ["O", 0.6183, 0.9472, 0.1763], ["O", 0.7726, 0.3166, 0.3071], ["O", 0.7006, 0.3622, 0.0779], ["O", 0.8327, 0.0888, 0.287], ["Lu", 0.916, 0.9224, 0.6126], ["O", 0.0107, 0.7794, 0.7187], ["O", 0.1867, 0.9235, 0.5521], ["O", 0.3807, 0.7286, 0.0311], ["O", 0.1995, 0.4883, 0.066], ["Zr", 0.0885, 0.3254, 0.1446], ["O", 0.8672, 0.5068, 0.8352], ["O", 0.3591, 0.9596, 0.8557], ["Zr", 0.572, 0.0423, 0.5897], ["O", 0.2797, 0.2658, 0.1086], ["O", 0.4498, 0.9114, 0.5991], ["O", 0.1349, 0.6689, 0.4362], ["O", 0.2995, 0.717, 0.6734], ["O", 0.4266, 0.6325, 0.4647]]}, "structure_after_r2scan": {"lattice_angstrom": [[10.925, 0.432, -0.019], [0.432, 10.998, 0.512], [-0.019, 0.512, 11.018]], "sites_fractional": [["O", 0.8639, 0.9737, 0.9647], ["Lu", 0.831, 0.1989, 0.4177], ["Lu", 0.7914, 0.805, 0.0476], ["O", 0.3573, 0.0029, 0.0376], ["Lu", 0.5107, 0.2334, 0.8451], ["Lu", 0.8116, 0.5004, 0.2082], ["O", 0.9856, 0.4695, 0.1071], ["O", 0.6886, 0.2924, 0.5245], ["Zr", 0.3112, 0.306, 0.6035], ["O", 0.6342, 0.0488, 0.8129], ["O", 0.9009, 0.6015, 0.3379], ["O", 0.1033, 0.9946, 0.025], ["O", 0.1183, 0.6961, 0.1852], ["O", 0.8776, 0.8673, 0.2034], ["Zr", 0.2302, 0.4027, 0.8607], ["Lu", 0.2896, 0.5806, 0.3694], ["O", 0.7359, 0.8496, 0.6536], ["O", 0.3916, 0.387, 0.7501], ["O", 0.0665, 0.5102, 0.8445], ["Lu", 0.5428, 0.6997, 0.2157], ["O", 0.6646, 0.5544, 0.3423], ["Lu", 0.1084, 0.6269, 0.6604], ["O", 0.8949, 0.575, 0.5915], ["O", 0.6845, 0.2882, 0.8024], ["O", 0.5066, 0.6196, 0.8123], ["O", 0.919, 0.2699, 0.7794], ["O", 0.4347, 0.1584, 0.6802], ["O", 0.4095, 0.4164, 0.4896], ["O", 0.6791, 0.7761, 0.896], ["Lu", 0.0887, 0.6168, 0.016], ["O", 0.994, 0.0728, 0.4893], ["Lu", 0.642, 0.5592, 0.9466], ["O", 0.7028, 0.6384, 0.1098], ["Lu", 0.4565, 0.5504, 0.6485], ["O", 0.935, 0.7282, 0.9404], ["O", 0.1918, 0.2612, 0.7628], ["O", 0.1543, 0.0259, 0.7734], ["Zr", 0.421, 0.1187, 0.1546], ["Lu", 0.0301, 0.9011, 0.8674], ["O", 0.6078, 0.7847, 0.3858], ["Zr", 0.7474, 0.6518, 0.4646], ["Lu", 0.5383, 0.9201, 0.955], ["Lu", 0.2098, 0.1241, 0.9284], ["O", 0.0331, 0.1916, 0.2494], ["Lu", 0.5769, 0.3868, 0.3835], ["Zr", 0.0126, 0.7635, 0.3166], ["O", 0.8519, 0.1983, 0.0148], ["Lu", 0.8249, 0.7041, 0.775], ["O", 0.9033, 0.0419, 0.7265], ["O", 0.155, 0.4356, 0.3163], ["Lu", 0.1638, 0.0627, 0.3861], ["Zr", 0.4037, 0.3985, 0.1202], ["O", 0.5253, 0.2622, 0.2275], ["O", 0.1013, 0.923, 0.274], ["O", 0.1079, 0.2878, 0.9907], ["O", 0.9342, 0.3194, 0.525], ["Lu", 0.2393, 0.8517, 0.1264], ["Lu", 0.9204, 0.3828, 0.9333], ["O", 0.734, 0.0376, 0.4849], ["Zr", 0.8024, 0.1318, 0.8523], ["O", 0.1921, 0.7726, 0.9504], ["O", 0.3529, 0.7522, 0.2722], ["Zr", 0.6944, 0.2495, 0.1221], ["O", 0.3677, 0.016, 0.2961], ["Lu", 0.401, 0.8448, 0.4307], ["O", 0.3516, 0.2531, 0.9662], ["Lu", 0.315, 0.0075, 0.6564], ["Lu", 0.9509, 0.0447, 0.1376], ["O", 0.2175, 0.1736, 0.5366], ["Lu", 0.0406, 0.1775, 0.6544], ["Lu", 0.7826, 0.3971, 0.6572], ["Lu", 0.0255, 0.4748, 0.4598], ["O", 0.5323, 0.403, 0.0009], ["O", 0.8585, 0.8116, 0.4328], ["O", 0.1724, 0.4492, 0.5934], ["O", 0.5795, 0.1315, 0.0343], ["Lu", 0.7216, 0.9288, 0.3119], ["O", 0.6478, 0.5537, 0.5886], ["O", 0.4405, 0.5143, 0.2412], ["Zr", 0.3626, 0.7243, 0.8706], ["O", 0.619, 0.8817, 0.1429], ["O", 0.7478, 0.3316, 0.2791], ["O", 0.7598, 0.4093, 0.0505], ["O", 0.7781, 0.1041, 0.238], ["Lu", 0.9049, 0.9221, 0.5752], ["O", 0.9981, 0.7886, 0.7066], ["O", 0.2398, 0.9214, 0.5139], ["O", 0.445, 0.7396, 0.0319], ["O", 0.2497, 0.4805, 0.0317], ["Zr", 0.1157, 0.3336, 0.1772], ["O", 0.7907, 0.5191, 0.8257], ["O", 0.4053, 0.8896, 0.8092], ["Zr", 0.625, 0.0029, 0.6328], ["O", 0.2906, 0.2538, 0.1919], ["O", 0.4854, 0.9405, 0.566], ["O", 0.112, 0.6634, 0.4537], ["O", 0.2719, 0.6092, 0.766], ["O", 0.3705, 0.6665, 0.5112]]}, "run_times": ["r²SCAN and HSE06 on the channel in our DFT code, 2 runs (3 to 12 atoms): 10 to 58 s each on 16 vCPUs (AMD EPYC).", "melt, quench and vibrations of the glass with PET-MAD, 6 runs (98 atoms): 1,719 to 1,880 s each on 4 vCPUs (AMD EPYC).", "r²SCAN relaxation of the glass in our DFT code, 6 runs (98 atoms): 248 to 1,108 s each on 16 vCPUs (AMD EPYC, Intel Xeon).", "levels of the glass in our DFT code, once with HSE06 and twice with dielectric-dependent PBE0, 6 runs (98 atoms): 368 to 1,515 s each on 16 vCPUs (AMD EPYC, Intel Xeon).", "melt and quench of the film with PET-MAD, 16 runs (126 atoms): 690 to 2,438 s each on 4 vCPUs (AMD EPYC, Intel Xeon).", "relaxation of the sheet on the film with PET-MAD and D3, 16 runs (162 atoms): 338 to 727 s each on 4 vCPUs (AMD EPYC).", "r²SCAN+rVV10 relaxation of the stack in our DFT code, 16 runs (162 atoms): 112 to 568 s each on 16 vCPUs (AMD EPYC, Intel Xeon)."]}